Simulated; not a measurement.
{"series": "Guests making the same hops into vacancies of amorphous W₃₆Si₁₄N₅₀, in which only the guest changes", "guest": "Ir", "host": "amorphous W₃₆Si₁₄N₅₀", "what": "One Ir atom on a site of W, hopping into a vacancy of that site's element beside it. A real glass needn't diffuse by vacancies, which can close up, above all when it's warm.", "method": "Plane-wave PAW DFT in our DFT code, in neutral cells at the host's own lattice, with a Gaussian smearing of 0.1 eV and no vibrational terms. r²SCAN relaxed the atoms to about 0.025 eV/Å, and ran climbing-image elastic bands to 0.06, at the one k-point (¼, ¼, ¼) and without the program's default test that a top has only one unstable direction. Its energies are single points with a search for lower electronic states, on a shifted 2×2×2 mesh, with a smooth cutoff centred on 570 eV, and are extrapolated to no smearing. PBEsol and RPBE have the same structures, scaled to the host's volume in that functional, with no relaxation or search of their own, so a very low barrier can come out negative. They start from r²SCAN's state, or for a foreign guest from V to Ni afresh, with a moment on it.", "search": "The learned potential PET-MAD-S 1.6 tried 24 random vacancies, each with up to three of its nearest like atoms. 24 stayed open at both ends of a hop with a barrier, and each took its easiest such hop. r²SCAN ran 12 of them for the host's own atom, and these are among those that it confirmed. So they aren't a fair sample of all its sites, and probably favour that atom over a guest. A guest starts from that atom's band. The potential also relaxed three bowed paths for it, and r²SCAN ran the lowest that went another way, if that was about as low. Other neighbours' hops, and the vacancy's way back round the guest, weren't tried.", "definitions": "The substitution energy is that of exchanging a host atom for the guest, with both elements as reservoirs. It and the binding count from any lower state to which the host relaxed once its atom was put back (host_settled_by_eV). A vacancy's formation energy is against its own element too. The binding is positive where the guest makes the vacancy cheaper to form. The barrier is the path's top over its start. The activation over the host's own atom is the guest's barrier, less that atom's on the same hop and less the binding. An element's reference is its crystal, relaxed in each functional: face-centred cubic Ir; body-centred cubic W. A rate is (kT/h) exp(−barrier/kT), with that prefactor assumed, for a guest that is already at the start. It ignores the hop back, and so is no rate of diffusion. Neighbours lie within 0.45 Å of the sum of the two covalent radii. Charges and volumes are Bader's, and are null where the program warned of unstable basins at or beside the guest, and for Be, whose charges proved erratic. Moments are Hirshfeld's, and in a host that is otherwise no magnet a small one on the cell alone may be an artefact. atoms_near lists those within 3.6 Å of the guest, by their x, y and z from it in Å. band is at the one k-point, and gives each image's distance of the guest from its start in Å, and its energy in eV. Of the other bands, an unfinished one was usually stopped as too high, so its top is no saddle, and one to no well ends under 0.05 eV below its top. band's_warnings are the program's own codes. estimated_change_at_a_relaxed_volume_eV comes from the pressures and the bulk modulus, and isn't included in any value.", "lab_check": "This sort of host hasn't been checked. In metallic glasses, changes between guests in the main method's mean activation over the host's own atom missed those in measured activation energies of diffusion by 105% of their size.", "known_errors": "Sites differ, and one guest's barriers in one host scatter by a median 60% of their mean. A missed path leaves a barrier too high. Twice as many bowed paths from another seed moved 48 barriers by a mean of 0.000 eV (0.0% of their mean size). Going from the one k-point to the mesh moved 1309 barriers of voids and vacancies by a mean of 0.05 eV (5% of their mean size), and a 3×3×3 mesh then moved 16 voids' barriers by a mean of 0.02 eV (1% of their mean size). VASP's r²SCAN, on the same structures, differed from 23 barriers by a mean of 0.005 eV (0.5% of their mean size). The test of a top's order left 13 voids' barriers unchanged, 12 of them in metallic glasses. Three more, in trial cells of nitrides, gave no comparison, as the repeat found a lower start. No larger cell was tried.", "the_host": {"cells": "3 periodic cells with no surface, chosen from four or five for a low energy and no strong Bragg peak, though so small a cell can be partly ordered or demixed. Learned potentials quenched them from the melt (NEP89, under 1 GPa, at about 100 K/ps; PET-MAD-S 1.6 at about 200 K/ps), with springs to keep hot anions from pairing. The learned PET-MAD-S 1.6 annealed each briefly and kept whichever of 410 or more local disturbances, swaps of unlike atoms among them, lowered it, and r²SCAN relaxed it to about zero stress. Such a glass can still settle further, and a deposited film can be more porous, less pure or crystalline.", "atoms_in_a_cell": {"N": 56, "Si": 16, "W": 40}, "in_r²SCAN_without_spin": {"density_g_cm3": 10.64, "one_cell's_rough_bulk_modulus_GPa": 210, "states_at_the_Fermi_level_per_eV_and_atom": 0.23}}, "over_the_hops": {"on_W_sites": {"substitution_energy_eV": {"count": 4, "mean": {"r²SCAN": 0.22, "PBEsol": 0.37, "RPBE": 0.22}, "r²SCAN's_range": [-0.86, 1.27], "r²SCAN's_standard_error": 0.44, "methods'_agreement_beyond_0.05_eV": {"on_each_member's_sign": {"agree": 4, "disagree": 0}, "on_each_pair's_order": {"agree": 6, "disagree": 0}}}, "barrier_eV": {"count": 4, "mean": {"r²SCAN": 1.29, "PBEsol": 1.3, "RPBE": 1.21}, "r²SCAN's_range": [0.48, 2.41], "r²SCAN's_standard_error": 0.41, "methods'_agreement_beyond_0.05_eV": {"on_each_member's_sign": {"agree": 4, "disagree": 0}, "on_each_pair's_order": {"agree": 5, "disagree": 0, "too_close_to_tell": 1}}}, "activation_over_the_host's_own_atom_eV": {"count": 2, "mean": {"r²SCAN": -0.08, "RPBE": -0.02}, "r²SCAN's_range": [-0.35, 0.18], "r²SCAN's_standard_error": 0.26, "methods'_agreement_beyond_0.05_eV": {"on_each_member's_sign": {"agree": 2, "disagree": 0}, "on_each_pair's_order": {"agree": 1, "disagree": 0}}}}}, "hops": [{"hop": 1, "cell": 1, "between_sites_of": "W", "doubts": ["Some of these results are doubtful; see the notes after them."], "barrier_eV": {"r²SCAN": 0.48, "PBEsol": 0.38, "RPBE": 0.6}, "end_over_start_eV": {"r²SCAN": 0.46, "PBEsol": 0.38, "RPBE": 0.61}, "substitution_energy_eV": {"r²SCAN": -0.86, "PBEsol": -0.71, "RPBE": -0.81}, "activation_over_the_host's_own_atom_eV": {"r²SCAN": 0.18, "PBEsol": 0.07, "RPBE": 0.32}, "log10_of_the_hop's_rate_per_s": {"100 °C": {"r²SCAN": 6.5, "PBEsol": 7.7, "RPBE": 4.8, "spread": 2.9}, "400 °C": {"r²SCAN": 9.6, "PBEsol": 10.3, "RPBE": 8.7, "spread": 1.6}}, "in_r²SCAN": {"with_no_vacancy": {"distance_from_the_site_Å": 0.3, "neighbours": {"N": {"count": 2, "shortest_Å": 2.35, "mean_Å": 2.38}, "Si": {"count": 3, "shortest_Å": 2.42, "mean_Å": 2.54}, "W": {"count": 4, "shortest_Å": 2.45, "mean_Å": 2.77}}, "charge_e": -0.83, "volume_Å³": 20.3, "moment_μB": 0.0}, "at_the_start": {"neighbours": {"N": {"count": 1, "shortest_Å": 2.25, "mean_Å": 2.25}, "Si": {"count": 3, "shortest_Å": 2.37, "mean_Å": 2.46}, "W": {"count": 4, "shortest_Å": 2.77, "mean_Å": 2.99}}, "charge_e": -0.92, "volume_Å³": 23.9, "moment_μB": 0.0, "cell's_moment_μB": 0.4, "atoms_near": "N -1.07 -1.96 0.22; Si 0.31 1.88 1.41; Si 1.75 1.48 -1.03; Si 0.33 -0.43 -2.45; W 2.34 -1.09 -1.01; N 2.42 -1.08 1.05; W -2.74 -0.81 0.17; W 0.38 -2.68 -1.03; N 1.50 1.24 2.56; N 0.86 2.22 -2.28; N 0.45 3.31 0.59; W -2.41 1.37 2.06; N -2.57 -1.27 -1.96; N -2.64 -0.62 2.17; Si 2.76 0.06 2.26"}, "at_the_top": {"neighbours": {"N": {"count": 3, "shortest_Å": 2.18, "mean_Å": 2.19}, "Si": {"count": 2, "shortest_Å": 2.3, "mean_Å": 2.59}, "W": {"count": 3, "shortest_Å": 3.03, "mean_Å": 3.1}}, "charge_e": -0.18, "volume_Å³": 21.5, "moment_μB": 0.0, "atoms_near": "N 1.00 1.65 1.00; N -1.62 1.13 0.94; N 1.40 0.52 -1.65; Si 0.95 0.34 2.07; N -2.13 0.65 -1.79; Si 2.76 -0.21 -0.78; Si 0.95 -2.12 -1.94; W -1.93 -2.27 0.50; W -1.83 -0.27 2.46; W -1.17 -1.19 -2.74; N -3.18 -0.83 -0.09; N -0.25 0.75 3.32; Si 1.49 2.14 -2.25; Si 2.35 2.55 0.46; W -3.29 1.16 -0.12"}, "moving_most_across_the_top": "the guest", "at_the_end": {"neighbours": {"N": {"count": 3, "shortest_Å": 2.09, "mean_Å": 2.16}, "Si": {"count": 1, "shortest_Å": 2.3, "mean_Å": 2.3}, "W": {"count": 4, "shortest_Å": 3.06, "mean_Å": 3.19}}, "charge_e": -0.1, "volume_Å³": 21.3, "moment_μB": 0.0}, "jump_Å": 1.99, "neighbours_left_behind": 5, "other_atoms_that_moved_over_1_Å": [], "band": [[0.0, 0.0], [0.3, 0.08], [0.4, 0.1], [0.9, 0.04], [1.2, -0.01], [1.5, -0.45], [1.6, -0.02], [1.9, 0.55], [2.0, 0.54]], "band's_warnings": ["neb_end_point"], "moved_with_spin": false, "estimated_change_at_a_relaxed_volume_eV": {"barrier": 0.01}}, "notes_on_the_results": {"doubts": ["Between its ends the band dips 0.4 eV below both, so the barrier isn't that of leaving the lowest state on the way.", "The end lies under 0.05 eV below the top, on the band or in the single points, so the guest may fall straight back."]}}, {"hop": 2, "cell": 1, "between_sites_of": "W", "barrier_eV": {"PBEsol": 1.17, "RPBE": 0.99}, "end_over_start_eV": {"PBEsol": 0.22, "RPBE": 0.1}, "substitution_energy_eV": {"r²SCAN": 1.27, "PBEsol": 1.49, "RPBE": 1.16}, "activation_over_the_host's_own_atom_eV": {"r²SCAN": -0.35, "PBEsol": -0.4, "RPBE": -0.37}, "log10_of_the_hop's_rate_per_s": {"100 °C": {"r²SCAN": -4.0, "PBEsol": -2.9, "RPBE": -0.5, "spread": 3.5}, "400 °C": {"r²SCAN": 3.8, "PBEsol": 4.4, "RPBE": 5.7, "spread": 1.9}}, "in_r²SCAN": {"with_no_vacancy": {"distance_from_the_site_Å": 0.5, "neighbours": {"N": {"count": 3, "shortest_Å": 2.02, "mean_Å": 2.09}, "Si": {"count": 1, "shortest_Å": 2.35, "mean_Å": 2.35}, "W": {"count": 6, "shortest_Å": 2.7, "mean_Å": 3.03}}, "charge_e": -0.04, "volume_Å³": 17.6, "moment_μB": 0.0}, "at_the_start": {"neighbours": {"N": {"count": 4, "shortest_Å": 2.02, "mean_Å": 2.22}, "Si": {"count": 1, "shortest_Å": 2.43, "mean_Å": 2.43}, "W": {"count": 5, "shortest_Å": 2.52, "mean_Å": 2.99}}, "charge_e": 0.1, "volume_Å³": 17.2, "moment_μB": 0.0, "cell's_moment_μB": 0.4, "atoms_near": "N -0.11 1.79 -0.94; N -0.48 -1.93 0.45; N -2.26 0.57 0.15; Si 2.31 0.75 0.09; N 1.46 1.27 1.57; W -0.69 -1.83 -1.59; W 1.18 0.84 -2.27; N -1.91 -0.40 -2.27; W -1.87 1.60 -1.88; W 2.24 -1.49 -1.64; N 1.37 -1.41 2.46; N 2.45 1.98 -1.11; N -1.84 0.28 2.79; W -0.11 -2.85 1.99; W 0.01 -0.23 3.48; Si 2.48 0.01 2.49"}, "at_the_top": {"neighbours": {"N": {"count": 3, "shortest_Å": 1.95, "mean_Å": 2.05}, "W": {"count": 6, "shortest_Å": 2.68, "mean_Å": 3.06}}, "charge_e": 0.44, "volume_Å³": 17.7, "moment_μB": 0.0, "atoms_near": "N 0.30 -1.91 -0.22; N -1.59 1.02 -0.57; N 1.61 1.45 0.50; N -0.89 0.66 2.37; W 0.09 -1.65 -2.11; W 1.11 -0.01 2.56; Si 2.76 1.00 -0.73; N -1.15 -0.32 -2.88; W 0.75 -2.64 1.57; W -1.14 1.56 -2.54; N 2.40 -1.48 1.61; W -2.73 -0.62 -1.66; N 0.59 2.35 -2.19; W -2.73 1.44 1.11; N -2.80 -2.05 -0.43"}, "moving_most_across_the_top": "the guest", "at_the_end": {"neighbours": {"N": {"count": 3, "shortest_Å": 1.98, "mean_Å": 2.01}, "W": {"count": 6, "shortest_Å": 2.56, "mean_Å": 2.89}}, "charge_e": 0.36, "volume_Å³": 17.2, "moment_μB": 0.0, "cell's_moment_μB": 0.2}, "jump_Å": 2.47, "neighbours_left_behind": 7, "other_atoms_that_moved_over_1_Å": [], "band": [[0.0, 0.0], [0.1, 0.29], [0.2, 0.64], [1.0, 1.21], [1.8, 0.46], [2.1, 0.34], [2.5, -0.06], [2.5, -0.14], [2.5, 0.11], [2.5, 0.1], [2.5, 0.13]], "band's_warnings": ["neb_end_point"], "moved_with_spin": false, "estimated_change_at_a_relaxed_volume_eV": {"barrier": -0.01}}}, {"hop": 3, "cell": 2, "between_sites_of": "W", "no_binding": "Beside the vacancy the guest led to an arrangement that is lower for the host's own atom too, and that gain would count as binding.", "doubts": ["Some of these results are doubtful; see the notes after them."], "barrier_eV": {"r²SCAN": 1.04, "PBEsol": 1.19, "RPBE": 0.99}, "end_over_start_eV": {"PBEsol": 0.81, "RPBE": 0.71}, "substitution_energy_eV": {"r²SCAN": 0.42, "PBEsol": 0.49, "RPBE": 0.45}, "log10_of_the_hop's_rate_per_s": {"100 °C": {"r²SCAN": -1.1, "PBEsol": -3.2, "RPBE": -0.5, "spread": 2.7}, "400 °C": {"r²SCAN": 5.4, "PBEsol": 4.3, "RPBE": 5.7, "spread": 1.4}}, "host_settled_by_eV": {"r²SCAN": 0.35}, "in_r²SCAN": {"with_no_vacancy": {"distance_from_the_site_Å": 0.2, "neighbours": {"N": {"count": 3, "shortest_Å": 2.06, "mean_Å": 2.1}, "Si": {"count": 2, "shortest_Å": 2.47, "mean_Å": 2.54}, "W": {"count": 5, "shortest_Å": 2.75, "mean_Å": 2.89}}, "charge_e": -0.13, "volume_Å³": 17.4, "moment_μB": 0.0, "cell's_moment_μB": 0.7}, "at_the_start": {"neighbours": {"N": {"count": 3, "shortest_Å": 2.02, "mean_Å": 2.13}, "Si": {"count": 1, "shortest_Å": 2.32, "mean_Å": 2.32}, "W": {"count": 5, "shortest_Å": 2.61, "mean_Å": 2.88}}, "charge_e": -0.31, "volume_Å³": 19.0, "moment_μB": 0.0, "atoms_near": "N 0.69 -1.80 0.60; N 0.85 0.77 1.74; N -0.46 0.20 -2.22; Si -1.74 1.50 0.28; W 1.47 2.14 0.31; W -0.23 2.12 -1.79; W 2.39 -0.58 1.50; W -2.79 -0.97 0.52; Si 0.27 -1.26 -2.81; W 2.13 -2.18 -0.78; N 1.80 1.93 -1.78; N -0.48 -2.55 -2.08; W -0.07 2.51 2.42"}, "at_the_top": {"neighbours": {"N": {"count": 3, "shortest_Å": 2.07, "mean_Å": 2.19}, "Si": {"count": 1, "shortest_Å": 2.24, "mean_Å": 2.24}, "W": {"count": 5, "shortest_Å": 2.6, "mean_Å": 2.92}}, "charge_e": -0.56, "volume_Å³": 21.2, "moment_μB": 0.0, "atoms_near": "N 1.75 0.93 0.59; N 1.36 -1.52 -0.66; Si -1.10 1.56 -1.18; N -0.58 1.14 1.98; W -2.27 -1.04 -0.71; W 0.59 2.49 1.18; W -2.37 1.20 1.24; W 2.04 2.11 -0.97; W 3.11 -0.52 0.23; N -1.00 -1.49 2.71; W 1.66 -3.06 0.42; W -2.81 -1.46 1.65"}, "moving_most_across_the_top": "N, 2.4 Å from the guest", "at_the_end": {"neighbours": {"N": {"count": 3, "shortest_Å": 2.0, "mean_Å": 2.13}, "Si": {"count": 1, "shortest_Å": 2.36, "mean_Å": 2.36}, "W": {"count": 7, "shortest_Å": 2.58, "mean_Å": 3.08}}, "charge_e": -0.17, "volume_Å³": 19.4, "moment_μB": 0.0}, "jump_Å": 1.92, "neighbours_left_behind": 4, "other_atoms_that_moved_over_1_Å": [], "band": [[0.0, 0.0], [0.3, 0.05], [0.8, 0.26], [1.2, 0.07], [1.2, 0.36], [1.4, 0.99], [1.6, 0.74], [1.9, 0.62]], "moved_with_spin": false, "rise_in_the_cell's_pressure_from_start_to_top_GPa": 0.88, "estimated_change_at_a_relaxed_volume_eV": {"barrier": -0.04}}, "notes_on_the_results": {"doubts": ["The host settled by 0.3 eV around this guest, so its cell is no longer quite the one that other guests met."]}}, {"hop": 4, "cell": 3, "between_sites_of": "W", "no_binding": "Beside the vacancy the guest led to an arrangement that is lower for the host's own atom too, and that gain would count as binding.", "barrier_eV": {"r²SCAN": 2.41, "PBEsol": 2.47, "RPBE": 2.27}, "end_over_start_eV": {"r²SCAN": 1.09, "RPBE": 1.14}, "substitution_energy_eV": {"r²SCAN": 0.06, "PBEsol": 0.19, "RPBE": 0.07}, "log10_of_the_hop's_rate_per_s": {"100 °C": {"r²SCAN": -19.6, "PBEsol": -20.4, "RPBE": -17.8, "spread": 2.6}, "400 °C": {"r²SCAN": -4.9, "PBEsol": -5.3, "RPBE": -3.8, "spread": 1.5}}, "host_settled_by_eV": {"r²SCAN": 0.08}, "in_r²SCAN": {"with_no_vacancy": {"distance_from_the_site_Å": 0.4, "neighbours": {"N": {"count": 3, "shortest_Å": 2.03, "mean_Å": 2.1}, "Si": {"count": 1, "shortest_Å": 2.36, "mean_Å": 2.36}, "W": {"count": 5, "shortest_Å": 2.66, "mean_Å": 2.77}}, "charge_e": -0.31, "volume_Å³": 18.3, "moment_μB": 0.0}, "at_the_start": {"neighbours": {"N": {"count": 4, "shortest_Å": 2.08, "mean_Å": 2.1}, "Si": {"count": 1, "shortest_Å": 2.57, "mean_Å": 2.57}, "W": {"count": 4, "shortest_Å": 2.7, "mean_Å": 2.79}}, "charge_e": 0.37, "volume_Å³": 16.0, "moment_μB": 0.0, "atoms_near": "N 0.18 0.46 -2.02; N 0.27 -0.86 1.87; N 2.03 -0.47 0.06; N 0.59 2.01 0.58; Si -0.81 -2.41 0.34; W -1.74 1.05 -1.78; W -1.34 0.16 2.42; W 1.57 -2.22 0.71; W -2.74 -0.81 -0.24; Si -0.82 2.91 0.49; Si 1.15 -0.58 -2.94; N -2.01 2.20 1.59; Si 3.34 -0.50 -1.00; Si 2.06 2.82 0.63; N -3.15 -0.24 1.63"}, "at_the_top": {"neighbours": {"N": {"count": 4, "shortest_Å": 1.92, "mean_Å": 2.09}, "Si": {"count": 1, "shortest_Å": 2.76, "mean_Å": 2.76}, "W": {"count": 3, "shortest_Å": 2.67, "mean_Å": 2.99}}, "charge_e": 0.74, "volume_Å³": 17.8, "moment_μB": 0.0, "atoms_near": "N -0.51 1.74 -0.64; N 1.01 -1.24 -1.17; N -0.75 -1.76 0.57; N 2.07 1.31 0.01; W -2.41 -0.57 1.00; Si 1.00 2.46 -0.75; N 1.13 -0.67 2.43; W 0.38 -2.99 -0.59; W -0.49 0.26 3.17; Si -2.02 2.45 -0.90; Si 2.23 -1.18 -2.38; N -3.12 1.56 0.15; N -2.26 0.98 2.51; N -0.91 -0.15 -3.44; N -1.79 -1.32 2.83"}, "moving_most_across_the_top": "the guest", "at_the_end": {"neighbours": {"N": {"count": 5, "shortest_Å": 1.99, "mean_Å": 2.14}, "Si": {"count": 1, "shortest_Å": 2.81, "mean_Å": 2.81}, "W": {"count": 3, "shortest_Å": 2.66, "mean_Å": 2.83}}, "charge_e": 0.7, "volume_Å³": 15.9, "moment_μB": 0.0, "cell's_moment_μB": 0.6}, "jump_Å": 2.48, "neighbours_left_behind": 4, "other_atoms_that_moved_over_1_Å": [], "band": [[0.0, 0.0], [0.0, -0.01], [0.5, 1.0], [1.2, 2.31], [1.9, 2.48], [2.4, 1.54], [2.5, 1.15]], "moved_with_spin": false, "rise_in_the_cell's_pressure_from_start_to_top_GPa": 1.29, "estimated_change_at_a_relaxed_volume_eV": {"barrier": 0.04}}}], "run_times": ["r²SCAN relaxations and elastic bands in our DFT code, for a hop into a vacancy, 4 runs (111 atoms): 37 to 59 s each on one H200.", "searches for lower electronic states, and single points in r²SCAN, PBEsol and RPBE, in our DFT code, 11 runs (111 to 112 atoms): 847 to 4,767 s each on 16 vCPUs (AMD EPYC, Intel Xeon).", "a search for paths on the learned potential PET-MAD-S 1.6, 4 runs (111 atoms): 482 to 498 s each on 4 vCPUs (AMD EPYC).", "r²SCAN relaxations and elastic bands in our DFT code, for a hop into a vacancy, 4 runs (111 atoms): 858 to 1,309 s each on 16 vCPUs (AMD EPYC).", "searches for lower electronic states, and single points in r²SCAN, PBEsol and RPBE, in our DFT code, 6 runs (111 to 112 atoms): 40 to 133 s each on one H200.", "r²SCAN relaxations in our DFT code, of a guest on the host's site, 4 runs (112 atoms): 173 to 259 s each on 8 vCPUs (AMD EPYC, Intel Xeon).", "r²SCAN relaxation of an element's crystal in our DFT code, 2 runs (1 atoms): 9 to 20 s each on 8 vCPUs (AMD EPYC).", "PBEsol relaxation of an element's crystal in our DFT code, 2 runs (1 atoms): 7 to 20 s each on 8 vCPUs (AMD EPYC).", "RPBE relaxation of an element's crystal in our DFT code, 2 runs (1 atoms): 7 to 13 s each on 8 vCPUs (AMD EPYC)."]}